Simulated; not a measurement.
{"formula": "BaCa3Ni2", "space_group": "C2/m", "property": "magnetic moments under pressure", "method": {"name": "r²SCAN+rVV10, from cells of slightly less and more volume with the shape and atoms relaxed, at 0 K", "program": "dft", "known_error": "In our tests of r²SCAN on three strongly magnetic metals, the net moment's fall with pressure was within 12% of the measured one in two of them, but three times too small in YFe₂, and in 29 crystals whose d ln m/d ln V was 1 or more, another meta-GGA found no magnetic order in half, and typically differed by a factor of two in the rest."}, "notes": ["Its molecules, chains or layers are only weakly bound to one another, so the modulus, and any slope per GPa, is rough."], "caution": "The crystal's structure or ground state is in some doubt; see the notes after the results.", "values": {"log_moment_slope_with_log_volume": 1.75, "hydrostatic_bulk_modulus_GPa": 18.3}, "structure": {"cell": {"a": 17.771, "b": 4.051, "c": 12.675, "beta": 123.86}, "sites": [["Ba", "4i", 0.1567, 0, 0.246], ["Ca", "4i", 0.157, 0, 0.7587], ["Ca", "4i", 0.4068, 0, 0.5453], ["Ca", "4i", 0.4073, 0, 0.0631], ["Ni", "4i", 0.2389, 0, 0.0316], ["Ni", "4i", 0.2374, 0, 0.5346]], "relaxed_in": "r²SCAN+rVV10", "starting_structure": "a calculated one from the Alexandria database"}, "ground_state": {"method": "r²SCAN+rVV10", "program": "dft", "energy_above_hull_meV_per_atom": 59, "magnetic_order": "ferromagnetic", "kind_of_order_is_decided_in_this_method": false}, "notes_on_the_results": {"notes": ["With 2% less and more volume (steps of 0.02 in ln V), and the shape and atoms relaxed, in the same magnetic order, the pressure changes by +0.39 and −0.34 GPa, which is a bulk modulus of 18.3 GPa. Each 1% of volume changes a by 0.42%, b by 0.20% and c by 0.55%, and the angles too.", "The integral of the spin density's size, which is 0.21 μB per atom, changes by −3.89% when squeezed and by +3.10% when stretched, so d ln m/d ln V is 1.75. The net moment changes by −0.019 and +0.018 μB per formula unit.", "The remaining notes are on the crystal's structure and ground state.", "The magnetic order is undecided, since the lowest states are too close to rank with confidence. DFT often gives a metal weak moments that the real one lacks, so this one's may not be real."]}, "run_times": {"this_property": ["r²SCAN+rVV10 relaxation in a fixed cell, 7 runs (12 atoms, 240 k-points, spin-polarised): from 1.8 min (2 steps) to 6.0 min (4 steps) on 16 vCPUs, summing to 23 min."]}}